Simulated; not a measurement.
{"formula": "KLi2AsSe4", "space_group": "I-42m", "property": "point defect", "of": {"defect": "Li on As's site"}, "method": {"name": "r²SCAN+rVV10 supercell at one k-point, searched from several starting structures in PBEsol, corrected for its size, and set against HSE06's band edges", "program": "VASP 6.6.1, with our DFT code for the band edges and the permittivity, and pydefect 0.10.1 for the correction"}, "notes": ["Charges from +4 to −4 were calculated, in a supercell of 48 atoms whose images lie 10.9 Å apart. There, at one mean-value k-point, away from Γ, VASP relaxed 30 defect structures with PBEsol, and then, with r²SCAN+rVV10, the best at each charge that the defect held. A relaxation stops, often at its first step in the second functional, once it is predicted to gain under 4 meV more in the first or 8 meV in the second, and that gain is counted. One that runs out of steps may have up to 50 meV left. The size correction (after Kumagai and Oba) uses a static permittivity of 7.4 to 8.5 by axis.", "The remaining notes are on the crystal's structure and ground state.", "The gap in r²SCAN+rVV10 is typically 20 to 30% too narrow, by our tests."], "caution": "Some of these results are doubtful; see the notes after them.", "structure": {"cell": {"a": 6.912, "c": 8.443}, "sites": [["K", "2a", 0, 0, 0], ["Li", "4d", 0, 0.5, 0.25], ["As", "2b", 0, 0, 0.5], ["Se", "8i", 0.1954, 0.1954, 0.343]], "relaxed_in": "r²SCAN+rVV10", "starting_structure": "a calculated one from the Alexandria database"}, "values": {"stable_charges": null, "transition_levels": null, "formation_energy_with_fermi_level_at_valence_band_top_eV": null, "formation_energy_with_fermi_level_in_mid_gap_eV": null}, "ground_state": {"method": "r²SCAN+rVV10", "program": "our DFT code", "energy_above_hull_meV_per_atom": 0, "magnetic_order": "none"}, "notes_on_the_results": {"notes": ["The band edges are HSE06's, by our DFT code, 1.8 eV apart. Aligned by the mean electrostatic potential, HSE06's valence-band top lies 0.33 eV below r²SCAN+rVV10's, and its conduction-band bottom 0.31 eV above r²SCAN+rVV10's, whose gap is 1.16 eV with the supercell's settings. Unless it is said below, a deep level stays put while those edges move, so its depth changes by that edge's shift.", "The defect's levels aren't settled, since at a charge of +4 the whole cell rearranged. Started from the same rearrangement, the perfect supercell gains nothing that matters in PBEsol, so the rearrangement is the defect's own, and reaches too far for this cell.", "The study goes on without counting those runs of the defect, so none of the numbers below is settled. That leaves no calculated state at a charge of +4, though one there may be stable. It may lie far lower, so any formation energy below may be far too high, and any charge beyond those that were calculated is a guess. As the Fermi level rises through the gap, the defect's charge goes from +2 to +1, then 0, then −1, then −2. (+2/+1) lies 0.90 eV above the valence-band top and 0.89 eV below the conduction-band bottom. (+1/0) lies 0.99 eV above the valence-band top and 0.81 eV below the conduction-band bottom. (0/−1) lies 1.62 eV above the valence-band top and 0.17 eV below the conduction-band bottom. (−1/−2) lies 1.64 eV above the valence-band top and 0.15 eV below the conduction-band bottom.", "At a charge of −2, it has 4 Se at 2.35 to 2.59 Å, where As had 4 Se at 2.32 Å, and lies 0.5 Å off the site, and one Li atom has moved 1.5 Å towards the defect's site, and two Se have formed a bond of 2.45 Å. At a charge of −1, with one unpaired electron and 84% of the atoms' spin on two Se, it has 4 Se at 2.37 to 2.63 Å, where As had 4 Se at 2.32 Å, and lies 0.8 Å off the site, and one Li atom has moved 1.6 Å towards the defect's site, and two Se have formed a bond of 2.38 Å. At a charge of 0, it has 5 Se at 2.36 to 2.64 Å, where As had 4 Se at 2.32 Å, and lies 1.7 Å off the site, and one Se atom has moved 1.8 Å towards the defect's site, and two Se have formed a bond of 2.38 Å. At a charge of +1, with one unpaired electron and 84% of the atoms' spin on two Se, it has 5 Se at 2.46 to 2.59 Å and 2 Li at 2.90 to 2.95 Å, where As had 4 Se at 2.32 Å, and lies 1.9 Å off the site, and one Se atom has moved 1.8 Å towards the defect's site, and two Se have formed a bond of 2.39 Å. At a charge of +2, it has 4 Se at 2.70 to 2.92 Å and 2 Li at 3.26 Å, where As had 4 Se at 2.32 Å (of which 2 Se are now 3.97 Å away), and lies 3.4 Å off the site, and 2 Se atoms have moved 1.7 to 1.8 Å off their sites, and two Se have formed a bond of 2.33 Å.", "Formation energy, not settled: 2.31 eV with the Fermi level in mid-gap (0.52 eV at the valence-band top and 2.08 eV at the conduction-band bottom), under the conditions of growth that favour the defect most, with chemical potentials, counted from the elements at 0 K, of −2.13 eV for Li and −0.52 eV for As, in equilibrium with solid Li₂Se from the Materials Project and solid K₂Se₅ from Alexandria. Under the conditions that favour it least, it costs 0.17 eV more.", "At a charge of +1 the defect can capture a hole from the valence-band top, which frees 0.90 eV. Its luminescence isn't settled, since its levels aren't, so these numbers are only for information. The atoms then rearrange, by 22.6 amu^½ Å in mass-weighted distance, and give 1.01 eV to phonons, which is more than that, so it gives off no light. Of that relaxation, 0.11 eV is the correction for the cell's size, mostly for the ions' polarisation beyond it. The motion and its forces are only those within the cell. An atom moves by 1.5 Å or more, so that distance is too long if a like site lies nearer. By the forces that set off that motion, the phonons' mean energy is 13 meV, and so the Huang–Rhys factor is 78. The two states' parabolas cross 0.00 eV up, which is the classical barrier to capture without light. Any error in HSE06's gap passes into these energies.", "At a charge of +4 and 0 at least one starting structure didn't settle, or rearranged the whole cell, and is left out. That near the conduction-band bottom, and at so high a charge, (−1/−2) may not lie in the gap at all, given the error of the correction for the cell's size.", "These further numbers aren't settled. A state at a charge of +4 isn't counted, since the whole cell rearranged. If it is counted, then by r²SCAN+rVV10's own states, at +4, +3, +2, +1, 0, −1, −2, −3 and −4, the uncounted state at a charge of +4 misses being stable by 1.10 eV.", "At a charge of +2 it has moved so far that it is really an interstitial beside a vacancy. This Li has no valence electron left to give once the defect's charge is −4, so at −2, 0 and +2 the further holes are on the host's atoms. Only the nearest neighbours are listed, so longer bonds may be left out."], "on_the_method": {"known_error": "This sort of defect wasn't checked systematically, but donors' levels deeper than 0.1 eV were 0.4 eV from measured ones on average, and anion vacancies' 0.6 eV; formation energies were 0.5 eV off for Schottky and Frenkel pairs, nearly all in halides, and a like calculation of neutral oxygen vacancies was 0.8 eV off."}}, "run_times": {"this_property": ["Our DFT code, r²SCAN single point, 2 runs (8 atoms): 10 s (75 k-points) and 16 s (192 k-points) on 4 vCPUs (Intel Xeon).", "Our DFT code, r²SCAN single point with band energies, 3 runs (8 atoms): from 10 s (75 k-points, bands at 10 k-points) to 20 s (75 k-points, bands at 59 k-points) on 4 vCPUs (Intel Xeon), summing to 47 s.", "Our DFT code, HSE06 single point with band energies (8 atoms, 5×5×5 k-mesh, bands at 1 k-point): 72 s on 16 vCPUs (Intel Xeon).", "Our DFT code, r²SCAN DFPT Γ-point phonons, permittivity and Born charges with their ground state (8 atoms, 5×5×5 k-mesh, further k-points of its own for the field's response): 17 s on 16 vCPUs (AMD EPYC).", "pydefect, finite-size charge corrections, 37 runs: 2 to 3 s each on 4 vCPUs, summing to 78 s.", "Its runs, timed or not, include those on the perfect crystal, and any on an element, but not those behind its hull of competing phases."]}}